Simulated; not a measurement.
{"formula": "GaN", "space_group": "P6_3mc", "property": "a dopant's or impurity's charge states, levels and formation energy", "of": {"defect": "Hf on Ga's site"}, "series": ["Guests on Ga's site in GaN (P6_3mc)", "Hf on Ga's site in different crystals"], "results": {"r²SCAN": {"method": {"name": "r²SCAN supercell at one k-point, searched from several starting structures in PBEsol, corrected for its size, and set against HSE06's band edges, with the energies of the states that are stable or nearly so from a larger supercell of 140 atoms", "program": "VASP 6.6.1 for the supercells and the alignment of the band edges, and our DFT code for the host's permittivities, gap in HSE06 and competing phases, with our own scripts for the search, the relaxations and the size correction", "known_error": "As it's run here, against 33 measured levels of 4d and 5d metals on a site (21 in Si or Ge), this method was 0.18 eV off on average, or 14% of the gap (35% at worst), and mostly too high, where guessing mid-gap is 26% off. Any that it didn't find in the gap (5) count as at its edge. That passed our mark. As it's run here, 16 levels of single donors were 0.12 eV from measured ones on average, or 39% of their mean depth. It gave no value for 4 more, which may be the harder ones. The tests of the method as it's run here weren't blind: the calculation, and our rules for which values count, were refined after results on those cases had been seen, though nothing was fitted to them. With earlier builds and no larger supercell, a blind test missed our pass mark on 20 donors, whose depths were 0.15 eV from measured ones on average (75% of the mean depth). Formation energies were checked only for 8 interstitial 3d metals in Si, and were 0.43 eV (16%) from measured ones on average, and mostly too low.", "formation_energies": "They are VASP's, all raised by 0.12 eV, which is our DFT code's difference from it on single points at a charge of +1, each with its own elements. That is because VASP's PAW files here are lighter."}, "values": {"host_band_gap_in_HSE06_eV": 3.21, "stable_charges": [1, 0], "further_charges_may_be_stable": true, "transition_levels": [{"charges": "+1/0", "rests_on": "a hydrogen-like model with r²SCAN's band mass", "above_valence_band_eV": 3.19, "below_conduction_band_eV": 0.03, "kind": "shallow donor"}], "formation_energy_with_fermi_level_at_valence_band_top_eV": {"+1": -1.14, "0": 2.05}, "formation_energy_with_fermi_level_in_mid_gap_eV": 0.47, "growth_for_these_energies": {"favours_the_defect": "most", "chemical_potentials_from_elements_at_0_K_eV": {"Hf": -2.63, "Ga": 0.0}, "in_equilibrium_with": ["elemental Ga", "solid Hf₃N₄ from the Materials Project"]}}, "bader_charges": {"method": "Bader's partition of r²SCAN's density in our DFT code, on VASP's structures and spins, in units of e. They are usually much smaller than formal charges.", "by_the_cell's_charge": {"+1": {"guest": 2.35, "atom_that_it_replaces": 1.67, "nearest_neighbours": [{"element": "N", "count": 4, "mean_charge": -1.71, "in_the_perfect_crystal": -1.67}]}}}, "second_code": {"method": "Our DFT code repeated the stable states in r²SCAN as single points on VASP's structures and spins, with its own PAW files and its own energies of the elements. It then searched each for a lower electronic state, with the spin free and the atoms held. The structures, the band edges, any change in a larger supercell and any hydrogen-like estimate are taken from the first calculation, so those aren't checked.", "formation_energy_from_the_elements_in_mid_gap": {"VASP_eV": -2.28, "dft_eV": -2.16, "difference_as_percent": 5.3}, "search_by_charge": {"+1": "It found no state more than 0.05 eV lower."}}}, "HSE06": {"method": {"name": "HSE06 supercell at one k-point, with the atoms relaxed from where r²SCAN left them after a search in PBEsol, and corrected for its size, with r²SCAN's changes of energy in a larger supercell of 140 atoms", "program": "Our DFT code, after the semilocal runs in VASP 6.6.1, with our own scripts for the search, the relaxations and the size correction", "known_error": "As it's run here, against 33 measured levels of 4d and 5d metals on a site (21 in Si or Ge), this method was 0.12 eV off on average, or 10% of the gap (32% at worst), and mostly too high, where guessing mid-gap is 26% off. Any that it didn't find in the gap (6) count as at its edge. That passed our mark. As it's run here, 19 levels of single donors were 0.10 eV from measured ones on average, or 32% of their mean depth. It gave no value for 1 more, which may be the harder ones. The tests of the method as it's run here weren't blind: the calculation, and our rules for which values count, were refined after results on those cases had been seen, though nothing was fitted to them. With an earlier build of VASP, no larger supercell and the atoms held, a blind test missed our pass mark on 20 donors, whose depths were 0.13 eV from measured ones on average (59% of the mean depth)."}, "values": {"host_band_gap_eV": 3.21, "stable_charges": [1, 0], "further_charges_may_be_stable": true, "transition_levels": [{"charges": "+1/0", "rests_on": "a hydrogen-like model with r²SCAN's band mass", "above_valence_band_eV": 3.19, "below_conduction_band_eV": 0.03, "kind": "shallow donor"}]}}, "DD-RSH-CAM": {"method": {"name": "DD-RSH-CAM supercell at one k-point, with the atoms relaxed from where r²SCAN left them after a search in PBEsol, and corrected for its size, with r²SCAN's changes of energy in a larger supercell of 140 atoms", "program": "Our DFT code, after the semilocal runs in VASP 6.6.1, with our own scripts for the search, the relaxations and the size correction", "known_error": "As it's run here, against 31 measured levels of 4d and 5d metals on a site (21 in Si or Ge), this method was 0.17 eV off on average, or 13% of the gap (32% at worst), and mostly too high, where guessing mid-gap is 25% off. Any that it didn't find in the gap (6) count as at its edge. That passed our mark. It gave no value for 2 more. As it's run here, 20 levels of single donors were 0.15 eV from measured ones on average, or 50% of their mean depth, and mostly too deep. The tests of the method as it's run here weren't blind: the calculation, and our rules for which values count, were refined after results on those cases had been seen, though nothing was fitted to them. With an earlier build of VASP, no larger supercell and the atoms held, a blind test missed our pass mark on 17 donors, whose depths were 0.19 eV from measured ones on average (79% of the mean depth)."}, "values": {"host_band_gap_eV": 3.63, "stable_charges": [1, 0], "further_charges_may_be_stable": true, "transition_levels": [{"charges": "+1/0", "rests_on": "a hydrogen-like model with r²SCAN's band mass", "above_valence_band_eV": 3.61, "below_conduction_band_eV": 0.03, "kind": "shallow donor"}]}}}, "agreement": "The functionals r²SCAN, HSE06 and DD-RSH-CAM agree that this defect can turn positive (a donor level), and that it is stable at a charge of +1 and 0. A level counts here however deep it is, and needn't dope the crystal. Further charges may be stable in each. The one level that can be compared is (+1/0): r²SCAN, HSE06 and DD-RSH-CAM make it shallow by the same hydrogen-like model, and differ by under 1% of the gap. These results aren't independent: the hybrids start from r²SCAN's structures and spins, or from each other's, and try no other charge, and r²SCAN takes HSE06's band edges.", "formation_energy_from_the_elements_in_mid_gap": {"about": "The guest comes from its element at 0 K, and any atom that it replaces returns to its own, so no compound limits their chemical potentials. The Fermi level is in the middle of HSE06's gap, and each method has its own lowest charge there. The elements have r²SCAN's structures and magnetic orders in each method, but for weak moments and moves worth under 0.05 eV, and any change that r²SCAN found in a larger supercell is added in each. Unless it's noted otherwise, the r²SCAN and rev-vdW-DF2 values are VASP's, shifted by our DFT code's difference from it on single points in r²SCAN. The HSE06 value comes from the same code and supercells as its levels, with no dispersion forces. The rev-vdW-DF2 value comes from single points in VASP on r²SCAN's structures and spins, at each charge within 0.5 eV of the lowest in r²SCAN. HSE06's and rev-vdW-DF2's formation energies haven't been checked against measurements. HSE06's value rests on elemental Hf, and a hybrid is poorly suited to a metal with partly filled d bands.", "r²SCAN": {"program": "VASP, shifted towards our DFT code", "charge": 1, "energy_eV": -2.16}, "HSE06": {"program": "our DFT code", "charge": 1, "energy_eV": -2.04, "by_charge_with_fermi_level_at_valence_band_top_eV": {"+1": -3.64}}, "rev-vdW-DF2": {"program": "VASP, shifted towards our DFT code", "charge": 1, "energy_eV": -1.86}, "agreement": {"on_the_sign": "they agree", "spread_eV": 0.3, "spread_as_percent_of_the_mean_size": 15}}, "explaining_quantities": {"about": "These are for the first supercell, and the charges that came out stable, except those whose energy is only an estimate. Each functional relaxes from the last one's structure, and stops once it's predicted to gain under 8 meV more (16 in r²SCAN, after its first step), so distances may be a few hundredths of an Å off its own minimum, or still the last one's. One k-point can split bonds that should be equal, by as much as 6% for a soft centre in a narrow gap, and so a splitting of that size doesn't show a real distortion. A guest's move off its site may be false too. Orbitals are Kohn–Sham ones at the supercell's one k-point, which misses the band edges, and count from that functional's own valence-band top with no correction for the cell's charge, so they aren't transition levels. The nearest atoms needn't all be bonded.", "host_band_edges_on_r²SCAN's_structure_with_the_mean_potentials_aligned": {"r²SCAN": {"valence_band_top_eV": 0.0, "conduction_band_bottom_eV": 2.33}, "HSE06": {"valence_band_top_eV": -0.56, "conduction_band_bottom_eV": 2.65}}, "host_static_permittivity_in_r²SCAN_principal_values": [9.6, 9.6, 10.6], "r²SCAN": {"moments_and_shares": "within VASP's atomic spheres", "nearest_atoms_of_the_replaced_atom_Å": {"N": [1.95, 1.95, 1.95, 1.95]}, "by_charge": {"+1": {"nearest_atoms_Å": {"N": [2.03, 2.03, 2.04, 2.05]}, "guest_off_its_site_Å": 0.04, "largest_move_of_a_host_atom_Å": 0.11, "the_cell's_moment_μB": 0, "highest_filled_orbital": {"eV": -0.23, "percent_on_the_guest": 0}, "lowest_empty_orbital": {"eV": 3.29, "percent_on_the_guest": 1}}}}, "HSE06": {"moments_and_shares": "Hirshfeld's and Voronoi's, in our DFT code", "nearest_atoms_of_the_replaced_atom_Å": {"N": [1.95, 1.95, 1.95, 1.95]}, "by_charge": {"+1": {"nearest_atoms_Å": {"N": [2.02, 2.02, 2.03, 2.04]}, "guest_off_its_site_Å": 0.04, "largest_move_of_a_host_atom_Å": 0.1, "the_cell's_moment_μB": 0, "highest_filled_orbital": {"eV": -0.28, "percent_on_the_guest": 0}, "lowest_empty_orbital": {"eV": 4.19, "percent_on_the_guest": 1}}}}, "DD-RSH-CAM": {"moments_and_shares": "Hirshfeld's and Voronoi's, in our DFT code", "nearest_atoms_of_the_replaced_atom_Å": {"N": [1.95, 1.95, 1.95, 1.95]}, "by_charge": {"+1": {"nearest_atoms_Å": {"N": [2.02, 2.02, 2.02, 2.04]}, "guest_off_its_site_Å": 0.04, "largest_move_of_a_host_atom_Å": 0.09, "the_cell's_moment_μB": 0, "highest_filled_orbital": {"eV": -0.29, "percent_on_the_guest": 0}, "lowest_empty_orbital": {"eV": 4.71, "percent_on_the_guest": 1}}}}}, "structure": {"host": {"relaxed_in": "r²SCAN", "relaxed_by": "our DFT code", "cell": {"a": 3.184, "c": 5.184}, "sites": [["Ga", "2b", "1/3", "2/3", 0], ["N", "2b", "1/3", "2/3", 0.3768]], "starting_structure": "a calculated one from the Materials Project"}, "defect_in_r²SCAN": {"supercell_vectors_Å": [[9.552, 0.0, 0.0], [4.776, 8.272, 0.0], [0.0, 0.0, 10.369]], "the_16_nearest_atoms_from_the_guest_by_charge_Å": {"+1": [["N", -1.67, -0.96, -0.63], ["N", 1.68, -0.95, -0.63], ["N", 0.01, 1.93, -0.63], ["N", 0.0, 0.0, 2.05], ["N", 0.0, 0.0, -3.15], ["Ga", 0.0, 1.87, -2.6], ["Ga", 1.63, -0.93, -2.6], ["Ga", -1.62, -0.94, -2.61], ["Ga", -1.6, -2.79, 0.05], ["Ga", -3.22, 0.01, 0.05], ["Ga", 1.62, -2.79, 0.05], ["Ga", -1.61, 2.8, 0.05], ["Ga", 3.23, 0.01, 0.05], ["Ga", 1.63, 2.8, 0.05], ["Ga", -1.62, -0.93, 2.67], ["Ga", 1.62, -0.93, 2.67]]}}}, "notes": {"on all the methods": ["Charges from +1 to −1 were calculated, in a supercell of 72 atoms whose images lie 9.6 Å apart. There, at one mean-value k-point, away from Γ, VASP relaxed 14 defect structures with PBEsol, and then, with r²SCAN, the best at each charge that the defect held. A relaxation stops, often at its first step in the second functional, once it is predicted to gain under 4 meV more in the first or 8 meV in the second (16 after its first step), and that gain is counted. One that runs out of steps may have up to 50 meV left. The size correction (after Kumagai and Oba) uses a static permittivity of 9.6 to 10.6 by axis. Of the structures in PBEsol, 4 began from random distortions, at a charge of +1. Where PBEsol left other forms near the best there, the lowest few were relaxed in r²SCAN too. That stage found no clearly lower state that is counted.", "Only the nearest neighbours are listed, so longer bonds may be left out.", "Every value leaves out spin–orbit coupling, which in r²SCAN hardly changes the host's gap. It is strong in the 5d shell of Hf, so any level or spin that involves that shell is less sure.", "The host was relaxed with its symmetry kept. On a coarser k-mesh that both codes took, VASP's gap with the supercell's PAW files differs from our DFT code's in HSE06 by −0.009 eV (−0.3%), and in DD-RSH-CAM by −0.003 eV (−0.1%).", "DD-RSH-CAM's share of exact exchange comes from the electronic permittivity in r²SCAN, and wasn't made self-consistent. Fitted to the screening in the random-phase approximation on r²SCAN's bands, its inverse range is 1.44 Å⁻¹.", "The search can still miss a lower structure. In 91 settled defects of a random sample, twelve further random starting structures at each charge that they held lowered the least energy at some Fermi level by over 0.1 eV in 11, in r²SCAN's first supercell. The median of those falls was 0.4 eV (17% of the gap), and the largest 1.9 eV. Counting unstable charges too, 27 of 424 states fell by over 0.1 eV. This record's values include no such further random structures.", "To scale any error here, 0.1 eV is 3.1% of this crystal's gap in HSE06. The tests and other runs of ours that the methods' notes cite mostly used earlier builds of the programs."], "on r²SCAN": ["Aligned by the mean electrostatic potential, HSE06's valence-band top lies 0.56 eV below r²SCAN's, and its conduction-band bottom 0.32 eV above r²SCAN's, whose gap is 2.33 eV with the supercell's settings. Unless it is said below, a deep level stays put while those edges move, so its depth changes by that edge's shift.", "With r²SCAN, VASP also relaxed the states that are stable or nearly so in a larger supercell, of 140 atoms whose images lie 12.2 Å apart, and corrected them likewise. That changed their energies by +0.04 eV at +1. The results include those changes, while the structures are the first cell's. Any other charge takes the change of the nearest one that was repeated. Counting from the valence-band top, the first cell alone gave (+1/0) shallow, about 0.026 eV from the conduction-band bottom by a hydrogen-like model.", "The level (+1/0) is shallow: no deeper state of its electron was found by a search that began in PBEsol, and a hydrogen-like model with a calculated band mass of 0.19 free-electron masses binds it by roughly 0.026 eV.", "At a charge of +1, it has 4 N at 2.04 Å, where Ga had 4 N at 1.95 Å.", "Where Hf has a partly filled d or f shell, its levels are less sure, since r²SCAN misplaces such a shell. At a charge of −1 the extra electrons spread widely from each of the search's usual starting structures that settled in PBEsol, whose conduction band lies too low. So three distorted starting structures were relaxed again at a k-point where that band lies 1.28 eV higher. None gave a settled structure with those electrons localised in the gap. A DX centre isn't ruled out.", "N₂ is taken as no richer than at 1000 K and 1 bar, and all else is at 0 K. With the Fermi level less than 1.14 eV above the valence-band top its energy is below zero, so it would form until it had pushed the Fermi level back.", "HSE06 often makes so wide a gap too narrow, by a few tenths of an eV or, in the widest, by over 2 eV, so levels may lie further from one edge or both than is given, and one just inside the true gap may be missed. The edges' error also passes into the formation energies of charged states, and of those with a shallow or localised carrier.", "The chemical potentials rest on energies at 0 K in r²SCAN, by our DFT code, of the elements, the host and any competing phases, each relaxed within its symmetry and searched for lower magnetic states in small cells. Those phases were picked from lists of known and predicted crystals by earlier calculations and learned potentials' estimates, so one may have been missed. Unmeasured cells that seem to be only the host with a little of the guest weren't counted."], "on HSE06": ["Our DFT code then relaxed the perfect cell and two of the defect's structures in HSE06, on the same lattice. The perfect cell's atoms hardly moved. The valence-band top and the gap of 3.21 eV are HSE06's by our DFT code for the crystal's own cell, whose atoms were relaxed likewise, but on a k-mesh and with its symmetry kept. That hardly changed the gap.", "At each structure's end our DFT code searched for a lower electronic state, with the net spin free. The atoms were held in that search, so it can miss a state that is lower only once they have moved. For the states that count it found none more than 0.03 eV lower.", "With r²SCAN, VASP also relaxed the states that are stable or nearly so in a larger supercell, of 140 atoms whose images lie 12.2 Å apart, and corrected them likewise. That changed their energies by +0.04 eV at +1. HSE06 wasn't run in that cell, and its energies at those charges are given the same changes. Any other charge takes the change of the nearest one that was repeated.", "As the Fermi level rises through the gap, the defect's charge goes from +1 to 0. (+1/0) is shallow: no deeper state of its electron was found, and a hydrogen-like model with a calculated band mass of 0.19 free-electron masses binds it by roughly 0.026 eV. No negative state was found to be stable in the gap.", "Counting from the valence-band top, the study from r²SCAN's energies, in the same gap, has (+1/0) shallow, about 0.026 eV from the conduction-band bottom by a hydrogen-like model.", "At a charge of +1, it has 4 N at 2.03 Å, where Ga had 4 N at 1.95 Å.", "In HSE06 some of the charge is in a band at a charge of 0, so that state is left out.", "The defect's own relaxation in HSE06 gained 0.00 eV at +1.", "Where Hf has a partly filled d or f shell, its levels are less sure, since its starting structures and spins come from semilocal functionals, and a hybrid too can misplace such a shell. At a charge of −1 the extra electrons spread widely from each of the search's usual starting structures that settled in PBEsol, whose conduction band lies too low. So three distorted starting structures were relaxed again at a k-point where that band lies 1.28 eV higher. None gave a settled structure with those electrons localised in the gap. A DX centre isn't ruled out.", "These further numbers aren't settled. A state at a charge of 0 isn't counted, since some of the charge is in a band. If it is counted, then by HSE06's own states, at +1 and 0, (+1/0) lies 0.67 eV inside the conduction band. The energy of so spread an electron depends on the cell. At its one k-point, the perfect crystal's lowest empty level lies 1.03 eV above the conduction-band bottom, and the electron gains up to 0.16 eV by exchange with itself.", "A shallow level's depth isn't the hybrid's own, since the model takes the mass and permittivity that the study in r²SCAN used. HSE06 often makes so wide a gap too narrow, by a few tenths of an eV or, in the widest, by over 2 eV, so levels may lie further from one edge or both than is given, and one just inside the true gap may be missed."], "on DD-RSH-CAM": ["Our DFT code then relaxed the perfect cell and two of the defect's structures in DD-RSH-CAM, on the same lattice. The perfect cell's atoms hardly moved. The valence-band top and the gap of 3.63 eV are DD-RSH-CAM's by our DFT code for the crystal's own cell, whose atoms were relaxed likewise, but on a k-mesh and with its symmetry kept. That hardly changed the gap. DD-RSH-CAM's share of exact exchange falls from 100% at short range to 18% at long range, which is the inverse of the crystal's electronic permittivity, and is half way between at 0.3 Å.", "At each structure's end our DFT code searched for a lower electronic state, with the net spin free. The atoms were held in that search, so it can miss a state that is lower only once they have moved. For the states that count it found none more than 0.03 eV lower.", "With r²SCAN, VASP also relaxed the states that are stable or nearly so in a larger supercell, of 140 atoms whose images lie 12.2 Å apart, and corrected them likewise. That changed their energies by +0.04 eV at +1. DD-RSH-CAM wasn't run in that cell, and its energies at those charges are given the same changes. Any other charge takes the change of the nearest one that was repeated.", "As the Fermi level rises through the gap, the defect's charge goes from +1 to 0. (+1/0) is shallow: no deeper state of its electron was found, and a hydrogen-like model with a calculated band mass of 0.19 free-electron masses binds it by roughly 0.026 eV. No negative state was found to be stable in the gap.", "Counting from the valence-band top, the study from r²SCAN's energies, in HSE06's gap of 3.2 eV, has (+1/0) shallow, about 0.026 eV from the conduction-band bottom by a hydrogen-like model.", "At a charge of +1, it has 4 N at 2.03 Å, where Ga had 4 N at 1.95 Å.", "In DD-RSH-CAM some of the charge is in a band at a charge of 0, so that state is left out.", "The defect's own relaxation in DD-RSH-CAM gained 0.01 eV at +1.", "Where Hf has a partly filled d or f shell, its levels are less sure, since its starting structures and spins come from semilocal functionals, and a hybrid too can misplace such a shell. At a charge of −1 the extra electrons spread widely from each of the search's usual starting structures that settled in PBEsol, whose conduction band lies too low. So three distorted starting structures were relaxed again at a k-point where that band lies 1.28 eV higher. None gave a settled structure with those electrons localised in the gap. A DX centre isn't ruled out.", "These further numbers aren't settled. A state at a charge of 0 isn't counted, since some of the charge is in a band. If it is counted, then by DD-RSH-CAM's own states, at +1 and 0, (+1/0) lies 0.56 eV inside the conduction band. The energy of so spread an electron depends on the cell. At its one k-point, the perfect crystal's lowest empty level lies 1.14 eV above the conduction-band bottom, and the electron gains up to 0.35 eV by exchange with itself.", "A shallow level's depth isn't the hybrid's own, since the model takes the mass and permittivity that the study in r²SCAN used."]}, "run_times": ["HSE06 single point, with a search for lower states, in our DFT code (72 atoms): 183 s on 8 vCPUs (AMD EPYC).", "HSE06 relaxation, with a search for lower states, in our DFT code (72 atoms): 93 s on 8 vCPUs (AMD EPYC).", "HSE06 band edges of the host in our DFT code (4 atoms): 6 s on 16 vCPUs (AMD EPYC).", "HSE06 relaxation of the host's own cell in our DFT code (4 atoms): 14 s on 8 vCPUs (Intel Xeon).", "HSE06 band edges of the host in our DFT code (4 atoms): 13 s on 8 vCPUs (AMD EPYC).", "HSE06 relaxation, with a search for lower states, in our DFT code, 2 runs (72 atoms): 16 to 30 s each on one H200.", "DD-RSH-CAM single point, with a search for lower states, in our DFT code (72 atoms): 326 s on 8 vCPUs (AMD EPYC).", "DD-RSH-CAM relaxation, with a search for lower states, in our DFT code (72 atoms): 157 s on 8 vCPUs (AMD EPYC).", "DD-RSH-CAM band edges of the host in our DFT code (4 atoms): 7 s on 16 vCPUs (AMD EPYC).", "DD-RSH-CAM relaxation of the host's own cell in our DFT code (4 atoms): 15 s on 8 vCPUs (AMD EPYC).", "DD-RSH-CAM band edges of the host in our DFT code (4 atoms): 21 s on 8 vCPUs (Intel Xeon).", "DD-RSH-CAM relaxation, with a search for lower states, in our DFT code, 2 runs (72 atoms): 27 to 28 s each on one H200.", "HSE06 single point of a reference in our DFT code, 2 runs (2 to 4 atoms): 38 to 78 s each on 8 vCPUs (AMD EPYC).", "r²SCAN single point, with a search for lower states, in our DFT code, 2 runs (72 atoms): 39 to 48 s each on 8 vCPUs (AMD EPYC).", "r²SCAN single point of a reference in our DFT code, 2 runs (2 to 4 atoms): 4 to 11 s each on 8 vCPUs (AMD EPYC)."]}